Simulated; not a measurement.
{"material": "amorphous SiO₂/largely crystalline HfO₂ with an oxide layer of 75% Sr and 25% Ge", "family": "dipole layers between amorphous silica and largely crystalline hafnia", "design": {"dopant": "Ge", "codopant": "Sr", "share": 75}, "added_cations_1e14_per_cm2": {"Ge": 1.81, "Sr": 5.44}, "method": "Learned potentials made this structure. NEP89 quenched the two films, and PET-MAD relaxed them, and then, with every mass set to 25 u, melted the middle of the stack at 5000 K, held it at 3200 K for 4.5 ps, cooled it to 1400 K in 9 ps and then to 100 K, and relaxed it. r²SCAN at 500 eV (PAW, Γ point, dipole correction) then relaxed it for up to 12 steps, towards 0.12 eV/Å. Atoms tagged 0 stayed where the potentials put them, and those tagged 2 moved as one body. The undoped stacks' and crystalline oxides' values were calculated beforehand in the DFT code, with the same PAW files. A threshold shift is the vacuum step of a blank, which is the same stack with a layer of HfO₂, less this stack's.", "check_against_measurements": "This method missed its check: for six elements, differences between mean shifts were 0.32 V off, where 0.25 was allowed and predicting no change gives 0.44. That supports a large change's direction, and not its size. The other quantities are unchecked. No measured shift was compared for Ge. Measured with Sr alone, in other stacks: the most negative of five caps of unknown dose (Kirsch et al., Applied Physics Letters, 2008), whose shifts were 0.25 to 0.6 V in size (Sivasubramani et al., VLSI Symposium 2007).", "limits": "There is no silicon channel, gate metal or fixed charge, and the layer was put at the interface by hand. The potentials have no explicit long-range electrostatics. PET-MAD's energies favour large dipoles more than r²SCAN's do, so it probably exaggerates differences between layers. The slab's free faces can set its gap. The melt's height is fixed by an assumed volume for each oxide, which the added thickness mostly repeats.", "note": "This is one small glass. Its step scatters from glass to glass by 0.6 to 1.2 V, depending on the layer, so only the mean of many is a prediction. A state's shares are as the DFT code divides it among the atoms, and another division would give other shares.", "zero_of_the_shifts": "The blank only adds HfO₂ to HfO₂, which should shift nothing, yet its vacuum step lies 0.26 ± 0.05 V from that of the stack with no layer, for an unknown cause. So the zero of these shifts is unsure by about that much, and those from the blank were mostly more negative than the measured ones.", "threshold_shift_of_all_cells_V": {"mean": -0.923, "standard_error": 0.083, "cells": 128, "mean_from_the_stack_with_no_layer": -0.659}, "r2SCAN": {"vacuum_step_hafnia_less_silica_eV": -0.718, "slab_gap_eV": 3.582, "highest_filled_state_shares": {"Si": 0.04, "O": 0.94, "Hf": 0.0, "Ge": 0.0, "Sr": 0.01}, "lowest_empty_state_shares": {"Si": 0.03, "O": 0.59, "Hf": 0.21, "Ge": 0.12, "Sr": 0.05}, "threshold_shift_V": -0.898, "largest_force_left_eV_per_angstrom": 0.115, "dopants": {"Ge": {"effective_coordination_number": 3.92, "oxygen_bond_angstrom": 1.757, "share_of_its_oxygens_on_Si": 0.43, "share_of_its_oxygens_on_Hf": 0.29}, "Sr": {"effective_coordination_number": 4.96, "oxygen_bond_angstrom": 2.515, "share_of_its_oxygens_on_Si": 0.46, "share_of_its_oxygens_on_Hf": 0.54}}, "Si_O_Si_bridges": 42, "oxygens_on_one_Si": 12, "O_O_bonds": 0}, "structure_from_the_learned_potentials": {"cell_angstrom": [10.5, 10.5, 29.0], "elements": "Si O Si O O O O O O Si O O O O Si Si O Si O Si O O O O Si O Si Si O O Si O O Si Si Si O O O Si O Si O O O Si Si Si Si O O O O O O O O O O O Si Si O O Si O O Si O O O O Hf O O O O O O O O O O O Hf Hf Hf O Hf O O O O O Hf Hf O O Hf O Hf O O O Hf O O O O Hf Hf O O Hf O O O O Hf Hf O O Hf Hf O O Hf O O Hf O O O Hf Hf O O O Hf O Hf O Hf O Ge O Sr O O O Sr O O Sr O Sr O Sr O Sr O Ge", "tags": "111010101100101011100001100001100000100110101101111001101110001000011100111121222112111212221112212122221211222122212111211211122111122112212222111111111111111111", "positions_angstrom": [[4.525, 9.986, 11.241], [0.001, 1.098, 10.466], [4.129, 8.813, 13.996], [9.895, 1.526, 6.197], [8.254, 1.558, 11.707], [2.95, 8.216, 5.475], [2.818, 9.358, 14.754], [3.954, 6.67, 8.899], [0.039, 1.134, 13.136], [9.875, 1.801, 11.851], [7.539, 0.433, 5.428], [5.524, 9.154, 5.4], [6.985, 6.489, 9.134], [8.316, 4.594, 7.84], [7.089, 9.886, 14.289], [4.426, 3.384, 8.722], [3.554, 2.283, 12.668], [7.163, 4.946, 8.959], [2.001, 3.337, 14.516], [0.412, 2.685, 6.74], [1.203, 8.597, 7.386], [1.874, 0.763, 8.364], [1.94, 2.366, 6.323], [9.266, 5.91, 11.982], [8.605, 4.476, 11.789], [10.326, 4.081, 6.175], [7.068, 9.426, 5.87], [8.041, 10.284, 8.469], [0.317, 2.795, 8.368], [5.035, 8.927, 10.135], [3.496, 3.28, 13.966], [9.375, 7.399, 7.42], [2.1, 6.208, 6.969], [9.219, 7.242, 5.803], [4.06, 9.236, 6.129], [2.875, 1.327, 7.174], [9.925, 3.434, 11.814], [3.12, 4.274, 8.394], [8.546, 5.795, 5.478], [7.38, 0.255, 11.512], [5.784, 0.434, 11.622], [1.636, 7.568, 6.196], [7.836, 8.77, 15.152], [5.764, 4.244, 8.369], [7.69, 4.29, 10.449], [3.4, 2.141, 11.077], [8.265, 1.59, 6.305], [3.972, 8.253, 9.102], [1.361, 7.463, 10.353], [4.543, 2.955, 10.291], [7.732, 10.052, 10.062], [0.289, 7.352, 5.27], [3.415, 0.221, 6.13], [7.831, 4.119, 13.244], [2.521, 8.518, 9.833], [9.588, 9.929, 8.134], [1.996, 2.611, 10.426], [3.403, 0.538, 10.768], [7.713, 9.708, 12.734], [7.849, 1.303, 7.884], [10.303, 8.498, 8.183], [2.657, 5.803, 8.443], [1.537, 6.035, 9.592], [7.112, 9.356, 7.502], [8.732, 4.411, 6.296], [4.313, 8.902, 7.68], [8.168, 8.371, 5.268], [1.036, 1.773, 9.391], [1.341, 7.365, 11.927], [10.458, 8.111, 9.763], [4.19, 2.051, 7.82], [7.878, 3.098, 5.804], [3.877, 9.763, 18.318], [7.108, 0.873, 14.874], [0.674, 6.004, 20.098], [2.181, 5.174, 18.132], [0.727, 4.289, 23.731], [6.001, 5.728, 17.973], [4.228, 4.289, 23.731], [0.728, 9.538, 23.731], [9.48, 1.88, 21.722], [0.634, 0.722, 19.936], [4.491, 0.387, 16.821], [7.728, 9.537, 23.73], [9.247, 7.938, 16.189], [5.842, 1.701, 16.249], [5.959, 6.976, 19.496], [4.23, 9.538, 23.731], [2.433, 6.796, 19.402], [5.979, 9.855, 21.911], [5.977, 1.882, 21.722], [9.48, 9.854, 21.91], [9.358, 5.128, 18.195], [0.397, 7.41, 17.653], [0.574, 5.038, 17.003], [2.478, 8.387, 23.302], [4.225, 7.097, 23.669], [5.523, 9.489, 14.294], [9.479, 3.138, 23.304], [4.454, 0.574, 19.772], [4.229, 5.722, 22.201], [7.731, 4.288, 23.732], [7.731, 7.096, 23.672], [4.23, 1.848, 23.678], [9.436, 6.859, 19.473], [2.478, 4.607, 21.913], [8.071, 7.63, 17.923], [2.248, 8.806, 19.509], [9.48, 4.602, 21.909], [5.979, 3.137, 23.305], [9.48, 8.387, 23.302], [7.611, 0.361, 20.105], [0.729, 7.096, 23.675], [4.23, 0.476, 22.206], [2.473, 7.133, 21.717], [4.222, 6.147, 20.035], [0.73, 1.847, 23.677], [1.926, 9.962, 17.229], [7.416, 4.352, 18.049], [1.968, 8.046, 16.128], [2.48, 1.885, 21.723], [9.486, 9.879, 17.284], [7.848, 9.649, 18.503], [2.479, 3.139, 23.306], [4.564, 2.878, 15.123], [9.461, 8.836, 19.643], [0.585, 9.727, 18.767], [5.98, 4.605, 21.913], [5.98, 7.131, 21.719], [6.206, 1.721, 19.513], [7.676, 6.008, 20.059], [5.782, 8.826, 18.786], [1.64, 6.106, 15.578], [7.73, 0.472, 22.204], [0.728, 5.724, 22.201], [0.283, 8.572, 15.08], [3.428, 7.648, 17.584], [7.729, 1.846, 23.673], [0.73, 0.475, 22.204], [0.394, 3.13, 17.088], [7.731, 5.722, 22.202], [9.482, 7.13, 21.719], [5.979, 8.388, 23.301], [2.48, 9.859, 21.914], [7.769, 4.842, 14.841], [4.091, 7.238, 14.406], [0.855, 1.406, 15.581], [9.119, 5.898, 15.392], [3.885, 4.79, 13.407], [3.805, 9.166, 12.438], [1.144, 9.525, 12.874], [6.164, 5.606, 14.94], [6.944, 0.79, 17.76], [7.738, 7.505, 10.992], [5.912, 6.746, 12.257], [0.899, 5.359, 13.208], [7.71, 3.129, 19.536], [10.248, 2.952, 19.679], [5.654, 3.001, 17.9], [4.118, 5.083, 16.628], [7.58, 3.639, 16.127], [5.14, 6.039, 13.544]]}, "structure_after_r2SCAN": {"cell_angstrom": [10.5, 10.5, 29.0], "elements": "Si O Si O O O O O O Si O O O O Si Si O Si O Si O O O O Si O Si Si O O Si O O Si Si Si O O O Si O Si O O O Si Si Si Si O O O O O O O O O O O Si Si O O Si O O Si O O O O Hf O O O O O O O O O O O Hf Hf Hf O Hf O O O O O Hf Hf O O Hf O Hf O O O Hf O O O O Hf Hf O O Hf O O O O Hf Hf O O Hf Hf O O Hf O O Hf O O O Hf Hf O O O Hf O Hf O Hf O Ge O Sr O O O Sr O O Sr O Sr O Sr O Sr O Ge", "tags": "111010101100101011100001100001100000100110101101111001101110001000011100111121222112111212221112212122221211222122212111211211122111122112212222111111111111111111", "positions_angstrom": [[4.502, 10.016, 11.171], [0.0, 1.079, 10.444], [4.047, 8.804, 13.882], [9.895, 1.526, 6.197], [8.212, 1.59, 11.614], [2.95, 8.216, 5.475], [2.736, 9.353, 14.626], [3.954, 6.67, 8.899], [-0.052, 1.183, 13.091], [9.827, 1.834, 11.782], [7.539, 0.433, 5.428], [5.524, 9.154, 5.4], [6.972, 6.526, 9.045], [8.316, 4.594, 7.84], [6.969, 9.952, 14.205], [4.426, 3.384, 8.722], [3.494, 2.227, 12.634], [7.145, 4.976, 8.923], [1.873, 3.363, 14.384], [0.412, 2.685, 6.74], [1.203, 8.597, 7.386], [1.874, 0.763, 8.364], [1.94, 2.366, 6.323], [9.218, 5.946, 11.917], [8.582, 4.502, 11.717], [10.326, 4.081, 6.175], [7.068, 9.426, 5.87], [8.041, 10.284, 8.469], [0.317, 2.795, 8.368], [5.05, 8.94, 10.101], [3.375, 3.309, 13.859], [9.375, 7.399, 7.42], [2.1, 6.208, 6.969], [9.219, 7.242, 5.803], [4.06, 9.236, 6.129], [2.875, 1.327, 7.174], [9.9, 3.462, 11.69], [3.12, 4.274, 8.394], [8.546, 5.795, 5.478], [7.336, 0.285, 11.465], [5.744, 0.484, 11.558], [1.636, 7.568, 6.196], [7.704, 8.871, 15.108], [5.764, 4.244, 8.369], [7.643, 4.328, 10.404], [3.38, 2.14, 11.04], [8.265, 1.59, 6.305], [3.978, 8.248, 9.094], [1.363, 7.472, 10.337], [4.534, 2.967, 10.29], [7.714, 10.05, 10.044], [0.289, 7.352, 5.27], [3.415, 0.221, 6.13], [7.837, 4.102, 13.161], [2.524, 8.522, 9.81], [9.588, 9.929, 8.134], [1.978, 2.628, 10.405], [3.39, 0.556, 10.661], [7.643, 9.736, 12.68], [7.849, 1.303, 7.884], [10.303, 8.498, 8.183], [2.657, 5.803, 8.443], [1.535, 6.038, 9.59], [7.112, 9.356, 7.502], [8.732, 4.411, 6.296], [4.313, 8.902, 7.68], [8.168, 8.371, 5.268], [1.032, 1.77, 9.38], [1.338, 7.399, 11.909], [10.458, 8.118, 9.758], [4.19, 2.051, 7.82], [7.878, 3.098, 5.804], [3.763, 9.858, 18.137], [6.962, 0.969, 14.702], [0.531, 6.097, 19.912], [2.036, 5.248, 17.98], [0.578, 4.381, 23.536], [5.872, 5.822, 17.782], [4.08, 4.381, 23.537], [0.579, 9.63, 23.537], [9.331, 1.972, 21.527], [0.496, 0.81, 19.731], [4.38, 0.488, 16.646], [7.58, 9.629, 23.536], [9.146, 8.004, 16.048], [5.729, 1.807, 16.106], [5.818, 7.069, 19.294], [4.081, 9.63, 23.537], [2.297, 6.882, 19.236], [5.83, 9.947, 21.717], [5.828, 1.974, 21.528], [9.331, 9.946, 21.716], [9.229, 5.216, 18.033], [0.278, 7.493, 17.491], [0.442, 5.108, 16.843], [2.329, 8.479, 23.108], [4.076, 7.19, 23.474], [5.425, 9.497, 14.204], [9.331, 3.23, 23.11], [4.316, 0.663, 19.578], [4.08, 5.815, 22.007], [7.582, 4.38, 23.538], [7.582, 7.188, 23.477], [4.081, 1.94, 23.484], [9.29, 6.948, 19.312], [2.33, 4.699, 21.718], [7.941, 7.713, 17.765], [2.129, 8.892, 19.324], [9.331, 4.694, 21.714], [5.83, 3.229, 23.11], [9.331, 8.479, 23.108], [7.46, 0.426, 19.918], [0.58, 7.188, 23.481], [4.081, 0.568, 22.011], [2.324, 7.225, 21.523], [4.092, 6.235, 19.84], [0.581, 1.939, 23.483], [1.796, 10.038, 17.044], [7.287, 4.449, 17.93], [1.834, 8.111, 15.993], [2.332, 1.977, 21.529], [9.382, 9.962, 17.106], [7.72, 9.746, 18.312], [2.33, 3.231, 23.112], [4.456, 3.004, 15.022], [9.333, 8.924, 19.462], [0.459, 9.805, 18.593], [5.831, 4.697, 21.719], [5.831, 7.223, 21.525], [6.078, 1.812, 19.341], [7.518, 6.071, 19.859], [5.648, 8.921, 18.58], [1.527, 6.164, 15.426], [7.581, 0.565, 22.01], [0.58, 5.816, 22.007], [0.162, 8.629, 14.911], [3.304, 7.712, 17.41], [7.58, 1.938, 23.479], [0.582, 0.567, 22.01], [0.252, 3.21, 16.931], [7.582, 5.814, 22.008], [9.333, 7.222, 21.525], [5.83, 8.48, 23.107], [2.331, 9.951, 21.72], [7.686, 4.882, 14.72], [4.02, 7.226, 14.244], [0.7, 1.421, 15.504], [9.014, 5.965, 15.261], [3.739, 4.796, 13.218], [3.746, 9.197, 12.335], [1.08, 9.588, 12.764], [6.065, 5.601, 14.741], [6.854, 0.897, 17.572], [7.659, 7.516, 10.944], [5.767, 6.694, 12.038], [0.864, 5.386, 13.112], [7.588, 3.2, 19.388], [10.149, 3.049, 19.509], [5.525, 3.094, 17.757], [3.984, 5.187, 16.477], [7.487, 3.701, 16.019], [5.024, 6.018, 13.358]]}, "run_times": ["melt and quench of 2 cells with the learned potential PET-MAD, 64 runs (162 atoms): 2,434 to 6,188 s each on 4 vCPUs (AMD EPYC, Intel Xeon).", "r²SCAN relaxation, 128 runs (162 atoms): 106 to 1,242 s each on 16 vCPUs (AMD EPYC, Intel Xeon).", "HSE06 single point, 4 runs (162 atoms): 413 to 866 s each on 16 vCPUs (AMD EPYC, Intel Xeon)."]}